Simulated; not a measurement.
{"formula": "Ba2InGaO5", "space_group": "Imma", "property": "point defect", "of": {"defect": "F on O's site", "site": ["O", "8g", 0.25, 0.0113, 0.25]}, "method": {"name": "r²SCAN supercell at one k-point, searched from several starting structures in PBEsol, relaxed in VASP, given its energies by single points in our DFT code, corrected for its size, and set against HSE06's band edges", "program": "VASP 6.6.1 for the supercells' structures, with our DFT code for their energies, our DFT code for the band edges and the permittivity, and pydefect 0.10.1 for the correction", "known_error": "Twenty donors' levels were 0.15 eV from measured ones on average, but the seven deeper than 0.1 eV were 0.4 off and the worst 1.4; formation energies were 0.5 eV off for Schottky and Frenkel pairs, nearly all in halides, and a like calculation of neutral oxygen vacancies was 0.8 eV off. All those tests but the oxygen vacancies' had VASP's energies for the supercells, and not our DFT code's. The cells weren't relaxed again in our DFT code, which would usually change the energies only slightly."}, "notes": ["The remaining notes are on the crystal's structure and ground state.", "The gap of an oxide of Zn, Cd, In or tetravalent Sn in r²SCAN is often half the real one."], "caution": "Some of these results are doubtful; see the notes after them.", "values": {"host_band_gap_eV": 2.91, "stable_charges": [1, 0], "further_charges_may_be_stable": true, "transition_levels": [{"charges": "+1/0", "above_valence_band_eV": 2.89, "below_conduction_band_eV": 0.02, "kind": "shallow donor"}], "formation_energy_with_fermi_level_at_valence_band_top_eV": {"+1": -1.58, "0": 1.31}, "formation_energy_with_fermi_level_in_mid_gap_eV": -0.12, "growth_for_these_energies": {"favours_the_defect": "most", "chemical_potentials_from_elements_at_0_K_eV": {"F": -4.82, "O": -3.09}, "in_equilibrium_with": ["elemental In", "solid Ba₃Ga₄O₉ from the Materials Project", "solid BaF₂ from the Materials Project", "solid InO from Alexandria"]}}, "structure": {"cell": {"a": 5.939, "b": 15.535, "c": 6.136}, "sites": [["Ba", "8h", 0, 0.1191, 0.5057], ["In", "4a", 0, 0, 0], ["Ga", "4e", 0, 0.25, 0.0651], ["O", "4c", 0.25, 0.25, 0.25], ["O", "8g", 0.25, 0.0113, 0.25], ["O", "8h", 0, 0.1459, 0.9296]], "relaxed_in": "r²SCAN", "starting_structure": "a calculated one from the Materials Project"}, "ground_state": {"method": "r²SCAN", "program": "our DFT code", "energy_above_hull_meV_per_atom": 0, "magnetic_order": "none"}, "notes_on_the_results": {"notes": ["Charges from +1 to −1 were calculated, in a supercell of 90 atoms whose images lie 12.2 Å apart. There, at one mean-value k-point, away from Γ, VASP relaxed eleven defect structures with PBEsol, and then, with r²SCAN, the best at each charge that the defect held. A relaxation stops, often at its first step in the second functional, once it is predicted to gain under 4 meV more in the first or 8 meV in the second, and that gain is counted. One that runs out of steps may have up to 50 meV left. The size correction (after Kumagai and Oba) uses a static permittivity of 14.2 to 20.0 by axis. Of three sites it is on the one that is lowest at a charge of +1, by 0.41 and 0.96 eV in PBEsol. Its other charges were started only there, and on another site its levels may differ.", "Aligned by the mean electrostatic potential, HSE06's valence-band top lies 0.60 eV below r²SCAN's, and its conduction-band bottom 0.23 eV above r²SCAN's, whose gap is 2.08 eV with the supercell's settings. Unless it is said below, a deep level stays put while those edges move, so its depth changes by that edge's shift.", "The formation energies and levels are from single points in our DFT code with r²SCAN, at the same k-point, on the structures that VASP relaxed: the perfect cell's and the defect's at a charge of +1. The elements' energies are our DFT code's too, as the chemical potentials are. The structures, the spins, the orbitals that decide which states count and the band masses are VASP's. So are r²SCAN's own gap and band edges above.", "The level (+1/0) is shallow: no deeper state of its electron was found by a search that began in PBEsol, and a hydrogen-like model with a calculated band mass of 0.29 free-electron masses binds it by roughly 0.015 eV.", "At a charge of +1, it has 2 In at 2.26 Å and 4 Ba at 2.79 to 3.00 Å, where O had 2 In at 2.14 Å and 4 Ba at 2.73 to 2.93 Å.", "At a charge of −1 the extra electrons spread widely from each of the search's usual starting structures that settled in PBEsol, whose conduction band lies too low. So three distorted starting structures were relaxed again at a k-point where that band lies 0.89 eV higher. None gave a settled structure with those electrons localised in the gap. A DX centre isn't ruled out.", "F₂ and O₂ are taken as no richer than at 1000 K and 1 bar, and all else is at 0 K. With the Fermi level less than 1.58 eV above the valence-band top its energy is below zero, so it would form until it had pushed the Fermi level back.", "Only the nearest neighbours are listed, so longer bonds may be left out. HSE06 often makes so wide a gap too narrow, by a few tenths of an eV or, in the widest, by over 2 eV, so levels may lie further from one edge or both than is given, and one just inside the true gap may be missed. The edges' error also passes into the formation energies of charged states, and of those with a shallow or localised carrier.", "The remaining notes are on the crystal's structure and ground state.", "The crystal's relaxation began in space group Ima2 with 18 atoms in the primitive cell, and ended within 0.03 Å of the higher symmetry of space group Imma."]}, "run_times": {"this_property": ["Our DFT code, r²SCAN single point, 4 runs: from 20 s (18 atoms, 32 k-points) to 69 s (90 atoms, 1 k-point) on 4 vCPUs, summing to 3.3 min.", "Our DFT code, HSE06 single point (18 atoms, 32 k-points): 62 s on 16 vCPUs (AMD EPYC).", "Our DFT code, r²SCAN single point with band energies (18 atoms, 64 k-points, bands at 4 k-points): 27 s on 4 vCPUs (AMD EPYC).", "Our DFT code, r²SCAN DFPT Γ-point phonons, permittivity and Born charges with their ground state (18 atoms, 64 k-points, further k-points of its own for the field's response): 2.1 min on 16 vCPUs (Intel Xeon).", "pydefect, finite-size charge corrections, 11 runs: 2 to 3 s each on 4 vCPUs, summing to 26 s.", "Its runs, timed or not, include those on the perfect crystal, and any on an element, but not those behind its hull of competing phases."]}}